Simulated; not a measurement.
{"formula": "Pb6As2PI3", "space_group": "C2/m", "property": "electric field gradients and quadrupole couplings", "method": {"name": "r²SCAN+rVV10", "program": "dft", "known_error": "In our tests on 74 crystals, 83 quadrupole couplings of various elements lay typically 10% from the measured ones, and within 25% four times in five, though small ones can be far off."}, "notes": ["The gradients are for atoms at rest. Vzz is the tensor's principal value of largest size. A coupling is the size of eQVzz/h, for the isotope's tabulated quadrupole moment Q (Stone, IAEA, INDC(NDS)-0833, 2021). A site's number counts its element's sites in the structure's order.", "Spin–orbit coupling is left out, which can move the gradients at and beside Pb and I. In our tests it moved some heavy elements' by next to nothing, and Bi's in Bi₂Se₃ by over half.", "We haven't compared a gradient at Pb1 and Pb2 with measurement, so the known error doesn't cover it."], "structure": {"cell": {"a": 7.563, "b": 13.109, "c": 8.183, "beta": 107.98}, "sites": [["Pb", "4i", 0.2614, 0, 0.8032], ["Pb", "8j", 0.2288, 0.1635, 0.1961], ["As", "4g", 0, 0.3335, 0], ["P", "2a", 0, 0, 0], ["I", "2d", 0, 0.5, 0.5], ["I", "4h", 0, 0.1685, 0.5]], "relaxed_in": "r²SCAN+rVV10", "starting_structure": "a calculated one from the Alexandria database"}, "values": {"sites": {"Pb1": {"Vzz_1e21_V_per_m2": 7.22, "asymmetry": 0.09}, "Pb2": {"Vzz_1e21_V_per_m2": 7.28, "asymmetry": 0.06}, "As": {"Vzz_1e21_V_per_m2": -5.24, "asymmetry": 0.0, "isotope": "75As", "quadrupole_coupling_size_MHz": 39.4, "highest_NQR_line_MHz": 19.7}, "P": {"Vzz_1e21_V_per_m2": -1.74, "asymmetry": 0.02}, "I1": {"Vzz_1e21_V_per_m2": 16.2, "asymmetry": 0.02, "Vzz_axis": "at 44° to its shortest bond (to Pb)", "isotope": "127I", "quadrupole_coupling_size_MHz": 270, "highest_NQR_line_MHz": 80.9}, "I2": {"Vzz_1e21_V_per_m2": 16.0, "asymmetry": 0.03, "Vzz_axis": "at 44° to its shortest bond (to Pb)", "isotope": "127I", "quadrupole_coupling_size_MHz": 267, "highest_NQR_line_MHz": 80.1}}}, "ground_state": {"method": "r²SCAN+rVV10", "program": "dft", "energy_above_hull_meV_per_atom": 0, "magnetic_order": "none"}, "notes_on_the_results": {"notes": ["By Löwdin's projections, I1's p orbital along the axis of Vzz holds 1.68 electrons, and the two across it 1.79 each on average; I2's p orbital along the axis of Vzz holds 1.68 electrons, and the two across it 1.79 each on average. These counts move charge from anions to cations, so they compare only between sites with like neighbours, and to about 0.03 electron. In our tests an imbalance of under 0.2 electron followed the gradient poorly.", "At Pb1, Pb2, As and P, a coarser mesh of k-points may change the gradient by up to a quarter, or by 0.04 × 10²¹ V/m² where it is small.", "The remaining notes are on the crystal's structure and ground state.", "Spin–orbit coupling takes the ground state's density of states at the Fermi level from 0.03 to 0.06 per eV per atom."]}, "run_times": {"this_property": ["r²SCAN+rVV10 single point with electric field gradients, 2 runs (12 atoms): 31 s (240 k-points) and 60 s (567 k-points) on 16 vCPUs (Intel Xeon).", "r²SCAN+rVV10 single point (12 atoms, 240 k-points): 31 s on 16 vCPUs (Intel Xeon).", "Together these used 33 vCPU-minutes."]}}